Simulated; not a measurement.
{"formula": "AgMnO4", "space_group": "P2_1/c", "property": "elastic stiffness", "method": {"name": "r²SCAN, from the stresses under strains of about 1% with the atoms relaxed, at 0 K", "program": "dft", "known_error": "In our tests of r²SCAN on semiconductors and insulators without moments, the bulk modulus was typically 6% from the measured one (167 crystals), and the shear modulus 4%, mostly too high (57)."}, "notes": ["The constants are the independent ones, in Voigt's notation, with x along a and y in the plane of a and b.", "The first three moduli are a polycrystal's, as Hill's means of Reuss's and Voigt's bounds, and they give the sound speeds and the Debye temperature. The hydrostatic bulk modulus is a single crystal's, in the limit of zero pressure. The minimum conductivity is Cahill's estimate of what vibrations alone would carry in the same solid fully disordered, at high temperature, and isn't the crystal's.", "An elastically stable crystal can still have unstable vibrations.", "The remaining notes are on the crystal's structure and ground state.", "r²SCAN puts Cu's and Ag's filled d levels too high, so such a compound's gap is typically 0.8 to 1.5 eV too narrow, and can close."], "structure": {"cell": {"a": 5.568, "b": 8.269, "c": 8.687, "beta": 126.11}, "sites": [["Ag", "4e", 0.0986, 0.0395, 0.343], ["Mn", "4e", 0.3915, 0.6884, 0.6532], ["O", "4e", 0.1973, 0.646, 0.0892], ["O", "4e", 0.23, 0.5612, 0.4826], ["O", "4e", 0.2818, 0.2264, 0.788], ["O", "4e", 0.4212, 0.6152, 0.8369]], "relaxed_in": "r²SCAN", "starting_structure": "a measured one from the Crystallography Open Database"}, "values": {"bulk_modulus_GPa": 35.0, "shear_modulus_GPa": 12.4, "young_modulus_GPa": 33.3, "poisson_ratio": 0.34, "elastically_stable": true, "elastic_constants_GPa": {"C11": 46.3, "C12": 27.9, "C13": 33.0, "C22": 46.0, "C23": 25.3, "C33": 67.7, "C44": 11.6, "C55": 15.8, "C66": 17.4, "C15": -8.4, "C25": -6.4, "C35": -1.3, "C46": -7.4}, "density_g_per_cm3": 4.66, "hydrostatic_bulk_modulus_GPa": 33.0, "bulk_modulus_bounds_GPa": [33.0, 36.9], "shear_modulus_bounds_GPa": [10.9, 13.9], "universal_anisotropy_index": 1.5, "bulk_over_shear_modulus": 2.82, "young_moduli_along_x_y_z_GPa": [21.7, 28.3, 41.5], "linear_compressibilities_along_x_y_z_per_TPa": [13.3, 13.6, 3.48], "longitudinal_sound_speed_km_per_s": 3.32, "transverse_sound_speed_km_per_s": 1.63, "mean_sound_speed_km_per_s": 1.83, "debye_temperature_K": 229, "minimum_lattice_thermal_conductivity_W_per_m_K": 0.65}, "measured": ["Measured: density 4.49 g/cm³ (monoclinic).", "Measured: density 4.49 g/cm³ (298 K)."], "ground_state": {"method": "r²SCAN", "program": "dft", "energy_above_hull_meV_per_atom": 75, "magnetic_order": "none"}, "run_times": {"this_property": ["r²SCAN relaxation in a fixed cell for the elastic constants, 5 runs (24 atoms, 168 k-points): from 65 s (2 steps) to 3.8 min (5 steps) on 4 vCPUs (Intel Xeon), summing to 12 min.", "r²SCAN relaxation in a fixed cell for the elastic constants, 4 runs (24 atoms, 168 k-points): from 37 s (4 steps) to 62 s (5 steps) on 16 vCPUs (AMD EPYC), summing to 3.0 min.", "r²SCAN single point for the elastic constants (24 atoms, 168 k-points): 46 s on 4 vCPUs (Intel Xeon 6975P-C).", "Together these used 99 vCPU-minutes."]}}